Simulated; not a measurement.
{"formula": "SnGeF6", "space_group": "C2/m", "property": "effective masses", "method": {"name": "r²SCAN without spin–orbit coupling or phonons, as the bare bands' conductivity masses, averaged over each edge's carriers at 300 K", "program": "The DFT code and BoltzTraP2 26.3.1", "known_error": "In our tests against HSE06 with spin–orbit coupling, r²SCAN's mean masses were 8% off for the electrons of 12 semiconductors and 13% off for the holes of nine, which were mostly too light."}, "notes": ["A carrier's mass is the harmonic mean over directions.", "The distance to the next band is the least at one k-point, among the states within 0.1 eV of the edge.", "Spin–orbit coupling on its heavy atoms can change the masses markedly.", "Coordinates of k are in the reciprocal axes of the conventional cell.", "The remaining notes are on the crystal's structure and ground state.", "The gap of a halide in r²SCAN is typically 25 to 35% too narrow, by our tests."], "structure": {"cell": {"a": 6.74, "b": 6.614, "c": 5.008, "beta": 109.04}, "sites": [["Sn", "2a", 0, 0, 0], ["Ge", "2d", 0, 0.5, 0.5], ["F", "4i", 0.2358, 0, 0.5089], ["F", "8j", 0.0808, 0.3108, 0.7749]], "relaxed_in": "r²SCAN", "starting_structure": "a calculated one from the Open Quantum Materials Database"}, "values": {"electron_mass_mₑ": 0.95, "electron_masses_by_direction_mₑ": {"along b": 0.89, "at 15° from c": 0.93, "at 15° from the normal to the bc plane": 1.0}, "electron_density_of_states_mass_mₑ": 1.5, "effective_density_of_conduction_states_at_300_K_per_cm3": 4.5e+19, "conduction_bottom_at": "zone-boundary point k = (0.5, 0.5, 0)", "distance_to_the_next_conduction_band_eV": 1.23, "hole_mass_mₑ": 1.7, "hole_masses_by_direction_mₑ": {"along b": 0.95, "at 5° from the normal to the ab plane": 2.2, "at 5° from a": 3.6}, "hole_density_of_states_mass_mₑ": 2.9, "effective_density_of_valence_states_at_300_K_per_cm3": 1.3e+20, "valence_top_at": "near k = (0, 0.55, 0.49)", "distance_to_the_next_valence_band_eV": 1.84}, "ground_state": {"method": "r²SCAN", "program": "dft", "energy_above_hull_meV_per_atom": 38, "magnetic_order": "none"}, "notes_on_the_results": {"notes": ["The remaining notes are on the crystal's structure and ground state.", "The crystal lies 38 meV per atom above another structure of this formula, one from Alexandria in space group C2/c."]}, "run_times": {"this_property": ["r²SCAN single point with band energies, 2 runs (8 atoms, 100 k-points): 5 s (bands at 1 k-point) and 11 s (bands at 140 k-points) on 4 vCPUs (AMD EPYC).", "r²SCAN single point with band energies, 4 runs (8 atoms, 100 k-points): from 5 s (bands at 287 k-points) to 6 s (bands at 320 k-points) on 16 vCPUs (AMD EPYC), summing to 22 s.", "BoltzTraP2, band interpolation and Boltzmann transport (8 atoms, 2 bands, 651 irreducible k-points): 11 s on 4 vCPUs (Intel Xeon).", "Together these used 7.7 vCPU-minutes."]}}